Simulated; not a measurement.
{"formula": "Cr7C3", "space_group": "P2_12_12_1", "property": "relaxed structure and ground state", "method": {"name": "PBE0", "program": "dft", "in_general": "The crystal is relaxed with density functional theory in a plane-wave PAW code, using PBE0, a hybrid functional with a quarter of exact exchange, with spin. DFT starts from a learned potential's guess (PET-MAD or PET-OMat) where that lies near the starting structure, and from the starting structure too where the guess goes far. A few collinear magnetic orders are tried wherever a moment survives, and the relaxation keeps the starting symmetry unless such an order lowers it. All this is at 0 K, for perfectly ordered crystals, without zero-point energy, spin–orbit coupling, a Hubbard U or long-range dispersion forces. Here r²SCAN relaxes each crystal first and searches its magnetic orders. PBE0 then relaxes it again on a coarser k-mesh, and its energy is corrected to the usual mesh by the change that r²SCAN shows between the two. In HSE06, where we tested it, that leaves an error of about 2 meV per atom in an insulator, and up to 20 in a metal. Where both functionals give a crystal no moments and a gap of over 0.15 eV, and r²SCAN shows that the coarser mesh displaces its structure, that is corrected in the same way."}, "notes": ["PBE0 began from r²SCAN's result, and ran on a coarser k-mesh. Its energy is corrected to the usual mesh by the change that r²SCAN shows between the two, which in a metal leaves it uncertain by 5 to 20 meV per atom."], "caution": "Some of these results are doubtful; see the notes after them.", "values": {"volume_Å3_per_atom": 10.87, "density_g_per_cm3": 6.11, "formation_energy_eV_per_atom": 0.299, "band_gap_eV": 0.0, "magnetic_order": "ferrimagnetic", "net_spin_moment_μB_per_formula_unit": 2.0, "largest_atomic_spin_moment_μB": 2.99}, "structure": {"cell": {"a": 4.786, "b": 7.333, "c": 12.385}, "sites": [["Cr", "4a", 0.0355, 0.0746, 0.4472], ["Cr", "4a", 0.0678, 0.4367, 0.4375], ["Cr", "4a", 0.0791, 0.2587, 0.6246], ["Cr", "4a", 0.1918, 0.7635, 0.5508], ["Cr", "4a", 0.2136, 0.584, 0.7362], ["Cr", "4a", 0.2185, 0.7357, 0.3376], ["Cr", "4a", 0.2243, 0.0506, 0.2417], ["C", "4a", 0.0256, 0.768, 0.1871], ["C", "4a", 0.0279, 0.4792, 0.8835], ["C", "4a", 0.0525, 0.0435, 0.9055]], "relaxed_in": "PBE0", "starting_structure": "a measured one from the Crystallography Open Database", "before_relaxation": {"space_group": "Pnma", "cell": {"a": 4.526, "b": 7.01, "c": 12.142}, "sites": [["Cr", "4c", 0.057, 0.25, 0.126], ["Cr", "4c", 0.25, 0.25, 0.706], ["Cr", "4c", 0.261, 0.25, 0.916], ["Cr", "8d", 0.056, 0.064, 0.311], ["Cr", "8d", 0.25, 0.065, 0.521], ["C", "4c", 0.459, 0.25, 0.062], ["C", "8d", 0.028, 0.029, 0.842]]}}, "measured": ["The calculation began from the structure of COD 1009019 (Annales de Chimie (Paris) 5, 461, 1970)."], "notes_on_the_results": {"notes": ["Relaxed Cr₇C₃: space group P2_12_12_1, 40 atoms in the primitive cell, 10.87 Å³ per atom, 6.11 g/cm³", "The crystal began in space group Pnma with 40 atoms in the primitive cell, and lost some of that symmetry.", "Neighbours: Cr1 has 3 C (1 at 2.20, 1 at 2.22 and 1 at 2.23 Å) and 11 Cr at 2.59 to 3.01 Å [1 more C at 2.99 Å]. Cr2 and Cr3 have 3 C at 2.03 to 2.21 Å and 11 Cr at 2.56 to 3.01 Å. Cr4 has 3 C (1 at 2.06, 1 at 2.07 and 1 at 2.60 Å, the nearest two 102° apart) and 11 Cr at 2.65 to 2.98 Å [1 more C at 3.04 Å]. Cr5 has 3 C (1 at 2.08, 1 at 2.17 and 1 at 2.19 Å) and 11 Cr at 2.56 to 2.98 Å [1 more C at 2.93 Å]. Cr6 has 3 C (1 at 2.07, 1 at 2.09 and 1 at 2.13 Å) and 11 Cr at 2.60 to 2.96 Å. Cr7 has 4 C at 2.14 to 2.39 Å and 10 Cr at 2.56 to 2.85 Å. C1 and C2 have 7 Cr at 2.03 to 2.38 Å. C3 has 8 Cr at 2.06 to 2.60 Å.", "Formation energy: 0.299 eV per atom, from antiferromagnetic bcc Cr (space group Im-3m) and graphite (space group P6_3/mmc).", "Magnetism: ferrimagnetic, with a net moment of 2.00 μB per formula unit (μ₀M = 0.214 T). Spins are opposed in all of the Cr5–Cr7 pairs at 2.56 Å and in all of the Cr3–Cr5 pairs at 2.56 Å. The moments within atomic spheres, whose radii are about 0.4 of each atom's shortest bond and so grow with it, are Cr3 2.51, Cr4 2.49, Cr6 −2.42, Cr2 2.37, Cr1 −2.99, Cr5 −2.56, Cr7 2.55, C1 −0.08, C2 −0.06, C3 −0.11 μB. This order is the lowest that a search in r²SCAN found from 109 collinear starts.", "A second start, with a U on the open shells, didn't converge in at least one of the states that were compared. So a lower state may have been missed, which can lie 0.2 eV per atom below this one. The d or f electrons can settle in several states. Started with a U on them, they end 13 meV per atom lower than from the usual start, before PBE0 moves any atom, and that state is given. The U itself isn't in the result. In a metal so small a difference may come from the coarse k-mesh, so the other state may be the lower. In a magnetic alloy or element, PBE0 has several states of the d orbitals, and one of lower symmetry may lie below this one. In our tests in HSE06 one did in four of eight such metals, by 0.04 to 0.21 eV per atom.", "r²SCAN had relaxed the crystal to 9.35 Å³ per atom.", "Band gap (PBE0): none, so it is a metal."], "on_the_method": {"caveats": ["The U itself isn't in the result. In a metal so small a difference may come from the coarse k-mesh, so the other state may be the lower. In a magnetic alloy or element, PBE0 has several states of the d orbitals, and one of lower symmetry may lie below this one. In our tests in HSE06 one did in four of eight such metals, by 0.04 to 0.21 eV per atom."]}}, "run_times": {"this_calculation": ["The learned potential PET-OMat, first guess at the structure, which DFT may not use (40 atoms): 16 s on 4 vCPUs (AMD EPYC).", "r²SCAN single point, 18 runs (40 atoms, spin-polarised): from 7.0 min to 82 min (both of those: 120 k-points, light settings) on 4 vCPUs, summing to 13 h.", "r²SCAN single point, 40 runs (spin-polarised, light settings): from 3.9 min (40 atoms, 80 k-points) to 30 min (80 atoms, 60 k-points) on 32 vCPUs, summing to 6.2 h.", "r²SCAN single point, 16 runs (40 atoms, spin-polarised, light settings): from 2.2 min (108 k-points) to 36 min (120 k-points) on 16 vCPUs, summing to 2.8 h.", "r²SCAN single point, 19 runs (spin-polarised, light settings): from 24 s to 7.6 min (both of those: 40 atoms, 120 k-points) on one H100 GPU, summing to 50 min.", "r²SCAN relaxation, 5 runs (spin-polarised): from 8 s (40 atoms, 112 k-points, 6 steps) to 15 s (40 atoms, 112 k-points, 10 steps) on one H100 GPU, summing to 59 s.", "r²SCAN relaxation, 3 runs (40 atoms, spin-polarised): from 4.5 min (96 k-points, 10 steps) to 8.3 min (120 k-points, 17 steps) on 16 vCPUs, summing to 18 min.", "r²SCAN single point, 11 runs (40 atoms): from 48 s (120 k-points, light settings) to 13 min (120 k-points, spin-polarised, light settings) on 4 vCPUs, summing to 53 min.", "r²SCAN single point, 16 runs (spin-polarised): from 36 s (40 atoms, 30 k-points) to 9.1 min (40 atoms, 120 k-points, light settings) on 16 vCPUs, summing to 43 min.", "r²SCAN single point, 3 runs (40 atoms, spin-polarised): from 6 s (240 k-points) to 9 s (120 k-points, light settings) on one H100 GPU, summing to 23 s.", "r²SCAN single point, with its SCF unconverged, 14 runs (spin-polarised, light settings): from 13 min to 36 min (both of those: 40 atoms, 120 k-points) on 16 vCPUs, summing to 4.9 h.", "r²SCAN single point, with its SCF unconverged, 12 runs (40 atoms, spin-polarised, light settings): from 13 min (80 k-points) to 99 min (120 k-points) on 4 vCPUs, summing to 9.5 h.", "PBE0 single point, 3 runs (40 atoms, 54 k-points, spin-polarised): 2.6 to 3.5 h each on 32 vCPUs (AMD EPYC), summing to 9.4 h.", "PBE0 single point, with its SCF unconverged, 2 runs (40 atoms, 54 k-points, spin-polarised): 6.2 to 12 min each on 32 vCPUs (AMD EPYC).", "PBE0 relaxation, 3 runs (40 atoms, spin-polarised): from 39 min (30 k-points, 3 steps) to 5.0 h (54 k-points, 8 steps) on 32 vCPUs (AMD EPYC), summing to 9.3 h.", "Together these used 1040 vCPU-hours and 52 min of an H100."]}}